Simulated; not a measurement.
{"formula": "In6IrO12", "space_group": "R-3", "property": "surface energy and band edges", "of": {"face": "(2 1 -3 4)", "termination": "O (out of In6IrO10), with O at 1.38 Å, In6IrO9 (out of In6IrO10) at 1.79 Å and O at 2.20 Å beneath it as cut"}, "method": {"name": "r²SCAN on a slab, with HSE06 for the band edges that are marked so", "program": "dft"}, "notes": ["The cut isn't flat, but goes round some atoms.", "The slab is bare and stoichiometric. A learned potential (PET-OMat) chose its cut and starting positions, from which r²SCAN relaxed it, with its middle held.", "The values leave out spin–orbit coupling.", "The remaining notes are on the crystal's structure and ground state.", "With spin–orbit coupling a gap in r²SCAN is usually too narrow, so it needn't be nearer the real one than the gap without.", "The magnetic orders were compared without spin–orbit coupling, which is strong on Ir, and can change which is lowest.", "r²SCAN can choose the wrong magnetic order, or give one to a crystal that really has none."], "caution": "Some of these results are doubtful; see the notes after them.", "values": {"surface_energy_J_per_m2": null, "ionisation_energy_eV": null, "electron_affinity_eV": null}, "structure": {"cell": {"a": 9.476, "c": 8.977}, "sites": [["In", "18f", 0.0367, 0.2514, 0.6458], ["Ir", "3a", 0, 0, 0], ["O", "18f", 0.0224, 0.2201, 0.3956], ["O", "18f", 0.0252, 0.1834, 0.8849]], "relaxed_in": "r²SCAN", "starting_structure": "a calculated one from the Alexandria database", "slab": {"atoms": 190, "thickness_A": 18.2, "surface_cell": {"a": 6.24, "b": 20.61, "gamma": 95.4}}}, "ground_state": {"method": "r²SCAN", "program": "dft", "energy_above_hull_meV_per_atom": 22, "magnetic_order": "antiferromagnetic"}, "notes_on_the_results": {"notes": ["The slab, or the cell that it's set against, may not have kept the crystal's state of spins and orbitals, since the slab has under a quarter of that cell's gap. So its figures are unreliable, and none is given as a value.", "The cut breaks 18.8 In–O (2.07 to 2.28 Å) bonds per nm², besides 3.1 In–O (2.70 Å) contacts, for the two new faces together.", "The remaining notes are on the crystal's structure and ground state.", "The ground state's band edges weren't searched for again with spin–orbit coupling, so its gap with that may be too wide.", "Without a U, the gap in r²SCAN of a compound with moments on an open d shell can be several times too narrow."], "on_the_method": {"known_error": "None applies, since it gives no value."}}, "run_times": {"this_property": ["The learned potential PET-OMat, first guess at the structure, which DFT may not use (38 atoms): 9 s on 4 vCPUs (AMD EPYC).", "The learned potential PET-OMat, screening and relaxations of candidate slabs, 5 runs: from 7 s (at most 96 atoms) to 16 min (at most 200 atoms, 8 faces) on 16 vCPUs (AMD EPYC), summing to 28 min.", "r²SCAN relaxation in a fixed cell, 8 runs (spin-polarised, cell with vacuum): from 1.8 min (76 atoms, 9 k-points, 6 steps) to 11 min (190 atoms, 8 k-points, 6 steps) on 16 vCPUs (AMD EPYC), summing to 56 min.", "r²SCAN relaxation in a fixed cell (190 atoms, 12 k-points, spin-polarised, cell with vacuum, 7 steps): 14 min on 32 vCPUs (AMD EPYC).", "r²SCAN single point, 12 runs (spin-polarised): from 33 s (76 atoms, 4 k-points, cell with vacuum) to 13 min (114 atoms, 27 k-points, cell with vacuum) on 16 vCPUs, summing to 46 min.", "r²SCAN single point (190 atoms, 27 k-points, spin-polarised, cell with vacuum): 21 min on 32 vCPUs (Intel Xeon).", "r²SCAN single point, 2 runs (38 atoms, 72 k-points, spin-polarised): 4 s each on one H100 GPU.", "r²SCAN single point with band energies, 5 runs (spin-polarised): from 12 s (38 atoms, 18 k-points, bands at 1 k-point) to 15 min (190 atoms, 10 k-points, bands at 11 k-points, cell with vacuum) on 16 vCPUs (AMD EPYC), summing to 32 min.", "r²SCAN single point with band energies (190 atoms, 27 k-points, bands at 11 k-points, spin-polarised, cell with vacuum): 22 min on 32 vCPUs (Intel Xeon).", "HSE06 single point with band energies (38 atoms, 18 k-points, bands at 4 k-points, spin-polarised): 72 s on 32 vCPUs (AMD EPYC).", "HSE06 single point, 3 runs (spin-polarised, cell with vacuum): from 4.4 min (76 atoms, 4 k-points) to 24 min (114 atoms, 4 k-points) on 16 vCPUs (AMD EPYC), summing to 39 min.", "Together these used 85 vCPU-hours and 8 s of an H100.", "These runs were for 4 cuts of its faces together."]}}